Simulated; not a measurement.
{"formula": "C7H8BiBr3Te", "space_group": "P2_1/c", "property": "electric field gradients and quadrupole couplings", "method": {"name": "r²SCAN+rVV10", "program": "dft", "known_error": "In our tests on 74 crystals, 83 quadrupole couplings of various elements lay typically 10% from the measured ones, and within 25% four times in five, though small ones can be far off."}, "notes": ["The gradients are for atoms at rest. Vzz is the tensor's principal value of largest size. A coupling is the size of eQVzz/h, for the isotope's tabulated quadrupole moment Q (Stone, IAEA, INDC(NDS)-0833, 2021, and for Bi arXiv:2503.19488). A site's number counts its element's sites in the structure's order. The gradients are calculated with harder PAW data than usual, which can change the gradients at elements other than Bi by about a tenth.", "Spin–orbit coupling is left out, which can move the gradients at and beside Bi and Te. In our tests it moved some heavy elements' by next to nothing, and Bi's in Bi₂Se₃ by over half.", "Our tests had no ²H. Where water or a CH₃, NH₃ or NH₄ group turns, a measured coupling is an average, and can be far smaller.", "The remaining notes are on the crystal's structure and ground state.", "Without spin–orbit coupling, the gap in r²SCAN+rVV10 of a compound of Pb, Bi or Po can be far wider than the real one, as it is in PbTe and Bi₂Te₃.", "With spin–orbit coupling a gap in r²SCAN+rVV10 is usually too narrow, so it needn't be nearer the real one than the gap without."], "caution": "Some of these results are doubtful; see the notes after them.", "structure": {"cell": {"a": 8.417, "b": 6.745, "c": 22.68, "beta": 100.33}, "sites": [["Bi", "4e", 0.0197, 0.2437, 0.4475], ["C", "4e", 0.1391, 0.621, 0.3335], ["C", "4e", 0.256, 0.2135, 0.2812], ["C", "4e", 0.2916, 0.0619, 0.2441], ["C", "4e", 0.3389, 0.2223, 0.3401], ["C", "4e", 0.4074, 0.58, 0.7656], ["C", "4e", 0.4558, 0.0814, 0.362], ["C", "4e", 0.4893, 0.5702, 0.8245], ["H", "4e", 0.0372, 0.5275, 0.3148], ["H", "4e", 0.2069, 0.668, 0.2994], ["H", "4e", 0.1657, 0.1775, 0.7635], ["H", "4e", 0.1005, 0.7517, 0.8567], ["H", "4e", 0.2295, 0.0555, 0.198], ["H", "4e", 0.4186, 0.1785, 0.6586], ["H", "4e", 0.4331, 0.698, 0.7363], ["H", "4e", 0.4779, 0.589, 0.0923], ["Te", "4e", 0.2981, 0.0461, 0.8987], ["Br", "4e", 0.1018, 0.6087, 0.1627], ["Br", "4e", 0.1788, 0.0887, 0.069], ["Br", "4e", 0.2378, 0.5829, 0.9815]], "relaxed_in": "r²SCAN+rVV10", "starting_structure": "a measured one from the Crystallography Open Database"}, "values": {"sites": {"Bi": {"Vzz_1e21_V_per_m2": -22.8, "asymmetry": 0.83, "Vzz_axis": "at 78° to its shortest bond (to Br)", "isotope": "209Bi", "quadrupole_coupling_size_MHz": 232, "highest_NQR_line_MHz": 36.4}, "C1": {"Vzz_1e21_V_per_m2": 3.28, "asymmetry": 0.06}, "C2": {"Vzz_1e21_V_per_m2": 3.48, "asymmetry": 0.14}, "C3": {"Vzz_1e21_V_per_m2": 3.69, "asymmetry": 0.11}, "C4": {"Vzz_1e21_V_per_m2": -3.13, "asymmetry": 0.21}, "C5": {"Vzz_1e21_V_per_m2": 3.93, "asymmetry": 0.04}, "C6": {"Vzz_1e21_V_per_m2": 3.54, "asymmetry": 0.14}, "C7": {"Vzz_1e21_V_per_m2": 3.77, "asymmetry": 0.09}, "H1": {"Vzz_1e21_V_per_m2": 2.74, "asymmetry": 0.01, "isotope": "2H", "quadrupole_coupling_size_MHz": 0.189, "highest_NQR_line_MHz": 0.142}, "H2": {"Vzz_1e21_V_per_m2": 2.74, "asymmetry": 0.02, "isotope": "2H", "quadrupole_coupling_size_MHz": 0.189, "highest_NQR_line_MHz": 0.143}, "H3": {"Vzz_1e21_V_per_m2": 2.81, "asymmetry": 0.08, "isotope": "2H", "quadrupole_coupling_size_MHz": 0.194, "highest_NQR_line_MHz": 0.149}, "H4": {"Vzz_1e21_V_per_m2": 2.71, "asymmetry": 0.02, "isotope": "2H", "quadrupole_coupling_size_MHz": 0.187, "highest_NQR_line_MHz": 0.142}, "H5": {"Vzz_1e21_V_per_m2": 2.78, "asymmetry": 0.05, "isotope": "2H", "quadrupole_coupling_size_MHz": 0.192, "highest_NQR_line_MHz": 0.147}, "H6": {"Vzz_1e21_V_per_m2": 2.78, "asymmetry": 0.06, "isotope": "2H", "quadrupole_coupling_size_MHz": 0.192, "highest_NQR_line_MHz": 0.147}, "H7": {"Vzz_1e21_V_per_m2": 2.78, "asymmetry": 0.05, "isotope": "2H", "quadrupole_coupling_size_MHz": 0.192, "highest_NQR_line_MHz": 0.147}, "H8": {"Vzz_1e21_V_per_m2": 2.73, "asymmetry": 0.08, "isotope": "2H", "quadrupole_coupling_size_MHz": 0.189, "highest_NQR_line_MHz": 0.146}, "Te": {"Vzz_1e21_V_per_m2": -42.7, "asymmetry": 0.92}, "Br1": {"Vzz_1e21_V_per_m2": 32.9, "asymmetry": 0.09, "isotope": "79Br", "quadrupole_coupling_size_MHz": 245, "highest_NQR_line_MHz": 123}, "Br2": {"Vzz_1e21_V_per_m2": -19.0, "asymmetry": 0.76, "isotope": "79Br", "quadrupole_coupling_size_MHz": 142, "highest_NQR_line_MHz": 77.6}, "Br3": {"Vzz_1e21_V_per_m2": -17.9, "asymmetry": 0.77, "isotope": "79Br", "quadrupole_coupling_size_MHz": 134, "highest_NQR_line_MHz": 73.2}}}, "ground_state": {"method": "r²SCAN+rVV10", "program": "dft", "energy_above_hull_meV_per_atom": 131, "magnetic_order": "none"}, "notes_on_the_results": {"notes": ["By Löwdin's projections, Bi's p orbital along the axis of Vzz holds 0.80 electrons, and the two across it 0.68 each on average. These counts move charge from anions to cations, so they compare only between sites with like neighbours, and to about 0.03 electron. In our tests an imbalance of under 0.2 electron followed the gradient poorly.", "Where the asymmetry is near 1, Vzz's sign and axis say little.", "The remaining notes are on the crystal's structure and ground state.", "The ground state's band edges weren't searched for again with spin–orbit coupling, so its gap with that may be too wide."]}, "run_times": {"this_property": ["r²SCAN+rVV10 single point with electric field gradients (80 atoms, 36 k-points, 800 eV cutoff): 2.0 min on 16 vCPUs (AMD EPYC).", "r²SCAN+rVV10 single point (80 atoms, 36 k-points): 62 s on 16 vCPUs (AMD EPYC).", "Together these used 49 vCPU-minutes."]}}